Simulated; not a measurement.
{"formula": "SrYF5", "space_group": "C2/c", "property": "point defect", "of": {"defect": "Li on Sr's site"}, "method": {"name": "r²SCAN supercell at one k-point, searched from several starting structures in PBEsol, corrected for its size, and set against HSE06's band edges", "program": "VASP 6.6.1, with our DFT code for the band edges and the permittivity, and pydefect 0.10.1 for the correction", "known_error": "Twenty-four acceptors' levels were 0.26 eV from measured ones on average, and mostly too deep, and localised holes were up to 0.8 eV too deep; formation energies were 0.5 eV off for Schottky and Frenkel pairs, nearly all in halides, and a like calculation of neutral oxygen vacancies was 0.8 eV off."}, "notes": ["Charges from +1 to −1 were calculated, in a supercell of 56 atoms whose images lie 9.8 Å apart. There, at one mean-value k-point, away from Γ, VASP relaxed ten defect structures with PBEsol, and then, with r²SCAN, the best at each charge that the defect held. A relaxation stops, often at its first step in the second functional, once it is predicted to gain under 4 meV more in the first or 8 meV in the second, and that gain is counted. One that runs out of steps may have up to 50 meV left. The size correction (after Kumagai and Oba) uses a static permittivity of 8 to 32 by axis.", "The remaining notes are on the crystal's structure and ground state.", "The gap of a halide in r²SCAN is typically 25 to 35% too narrow, by our tests."], "caution": "Some of these results are doubtful; see the notes after them.", "structure": {"cell": {"a": 4.289, "b": 15.66, "c": 5.673, "beta": 93.2}, "sites": [["Sr", "4e", 0, 0.1766, 0.25], ["Y", "4e", 0, 0.4239, 0.25], ["F", "4e", 0, 0.8757, 0.25], ["F", "8f", 0.0081, 0.3106, 0.0007], ["F", "8f", 0.2354, 0.4617, 0.6028]], "relaxed_in": "r²SCAN", "starting_structure": "a calculated one, made by putting other elements into a structure from the Materials Project or the Crystallography Open Database and relaxing it with the learned potential PET-OMat"}, "values": {"host_band_gap_eV": 9.48, "stable_charges": [0, -1], "further_charges_may_be_stable": true, "transition_levels": [{"charges": "0/-1", "above_valence_band_eV": 2.49, "below_conduction_band_eV": 7.0, "kind": "hole localised at the defect"}], "formation_energy_with_fermi_level_at_valence_band_top_eV": {"+1": 1.96, "0": 1.25, "-1": 3.73}, "formation_energy_with_fermi_level_in_mid_gap_eV": -1.01, "growth_for_these_energies": {"favours_the_defect": "most", "chemical_potentials_from_elements_at_0_K_eV": {"Li": -5.31, "Sr": -10.69}, "in_equilibrium_with": ["the phases into which the crystal would decompose, in its place", "F₂ gas at 1000 K and 1 bar", "solid YF₃ from the Materials Project", "solid Sr₄Y₃F₁₇ (structure by analogy)", "solid LiYF₄ from the Materials Project"]}, "unpaired_electrons": {"0": 1, "-1": 0}, "capture_of_a_carrier": {"charge_before": 0, "captures": "electron", "zero_phonon_line_eV": 7.0, "relaxation_energy_eV": 3.63, "mean_phonon_energy_meV": 29, "huang_rhys_factor": 124.4, "classical_barrier_to_nonradiative_capture_eV": 0.78, "emission_peak_if_radiative_eV": 3.37, "emission_width_at_300_K_eV": 1.07}}, "ground_state": {"method": "r²SCAN", "program": "our DFT code", "energy_above_hull_meV_per_atom": 16, "magnetic_order": "none"}, "notes_on_the_results": {"notes": ["Aligned by the mean electrostatic potential, HSE06's valence-band top lies 1.06 eV below r²SCAN's, and its conduction-band bottom 0.38 eV above r²SCAN's, whose gap is 8.04 eV with the supercell's settings. Unless it is said below, a deep level stays put while those edges move, so its depth changes by that edge's shift.", "At the level (0/−1) the hole is localised on a single F (one with 2 Y neighbours). Its energy is taken from the orbital that it empties, in the distorted cell with that orbital filled, since r²SCAN would spread it out, and moves with the valence-band top from r²SCAN to HSE06. It isn't known whether the defect can turn positive, since no starting structure put a second hole into the first one's distortion.", "At a charge of −1, it has 4 F at 1.92 to 2.09 Å, where Sr had 10 F at 2.53 to 2.95 Å (of which 6 F are now 3.29 to 3.81 Å away), and lies 1.2 Å off the site. At a charge of 0 the defect has the localised hole. 86% of its orbital is on one F, with 8% on another F nearby. The first F's 2 bonds to Y, of 2.19 Å, lengthen by between 0.89 and 1.28 Å. The angle between those two bonds closes from 114° to 77°.", "At a charge of +1 it or the atoms near it can rearrange, but the best such structure that was found misses being stable by 0.71 eV where it comes nearest: it has 5 F at 1.90 to 2.31 Å, where Sr had 10 F at 2.53 to 2.95 Å (of which 5 F are now 2.89 to 3.86 Å away), and lies 1.1 Å off the site, and one F atom has moved 1.6 Å towards the defect's site, and two F have formed a bond of 1.63 Å.", "These energies put the crystal 16 meV per atom above its competing phases of other formulas, which is within the functional's error, so it is taken as level with them, which narrows the chemical potentials' range or fixes them.", "At a charge of 0 the defect can capture an electron from the conduction-band bottom, which frees 7.00 eV. The atoms then move, by 8.2 amu^½ Å in mass-weighted distance, and give 3.63 eV to phonons, so the emission peaks at 3.37 eV. Of that relaxation, 0.79 eV is the correction for the cell's size, mostly for the ions' polarisation beyond it. The motion and its forces are only those within the cell. By the forces that set off that motion, the phonons' mean energy is 29 meV, and so the Huang–Rhys factor is 124. That makes the band 0.77 eV wide at half its height in the cold, and 1.07 eV at 300 K. The two states' parabolas cross 0.78 eV up, which is the classical barrier to capture without light. Any error in HSE06's gap passes into these energies. Stiff modes rule the phonons' mean energy, so the Huang–Rhys factor is a lower bound. The electron is taken from its band's edge, though by this method it first traps itself in this crystal, by 1.15 eV, which would lower the zero-phonon line by as much. In our tests in GaN, this method's emission peaks were 0.15 to 0.9 eV too low.", "By this method a hole also traps itself in the perfect crystal, by 1.85 eV, so no more than the rest of its depth binds it to the defect.", "F₂ is taken as no richer than at 1000 K and 1 bar, and all else is at 0 K. With the Fermi level less than 5.75 eV below the conduction-band bottom its energy is below zero, so it would form until it had pushed the Fermi level back.", "Only the nearest neighbours are listed, so longer bonds may be left out. HSE06 often makes so wide a gap too narrow, by a few tenths of an eV or, in the widest, by over 2 eV, so levels may lie further from one edge or both than is given, and one just inside the true gap may be missed. The edges' error also passes into the formation energies of charged states, and of those with a shallow or localised carrier."]}, "run_times": {"this_property": ["Our DFT code, r²SCAN single point (14 atoms, 48 k-points): 7 s on 4 vCPUs (AMD EPYC).", "Our DFT code, HSE06 single point with band energies (14 atoms, 36 k-points, bands at 3 k-points): 39 s on 16 vCPUs (AMD EPYC).", "Our DFT code, r²SCAN single point with band energies (14 atoms, 108 k-points, bands at 4 k-points): 11 s on 4 vCPUs (AMD EPYC).", "Our DFT code, r²SCAN DFPT Γ-point phonons, permittivity and Born charges with their ground state (14 atoms, 48 k-points, further k-points of its own for the field's response): 29 s on 16 vCPUs (AMD EPYC).", "pydefect, finite-size charge corrections, 24 runs: 2 to 3 s each on 4 vCPUs, summing to 51 s.", "Its runs, timed or not, include those on the perfect crystal, and any on an element, but not those behind its hull of competing phases."]}}